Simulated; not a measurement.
{"formula": "LaAuOSe", "space_group": "Cmme", "property": "lattice thermal conductivity", "of": {"temperature_K": 300}, "method": {"name": "the phonons' Boltzmann equation with three-phonon, four-phonon and isotope scattering, and wave-like tunnelling between branches, on forces from r²SCAN", "program": "The DFT code, phono3py 4.13 and FourPhonon 1.3, with our own scripts for the force constants", "known_error": "In our test of r²SCAN near 300 K on 44 crystals that are bonded in three dimensions, it lay typically 13% above single crystals' measured values and 50% above polycrystals', and one in ten was off by a factor of 2."}, "notes": ["The crystal is taken as perfectly ordered, and any mixing of its elements on one kind of site, as in a solid solution, would usually lower the conductivity, and greatly if their masses differ widely.", "The conductivity is a mean over directions, for the perfect lattice as it is at 0 K, whether or not that survives to this temperature.", "The force constants were fitted to the forces in 140 randomly displaced supercells, with Born charges found by perturbation theory with r²SCAN.", "The strongest bonds set the cubic forces' share, which says little of a loosely held atom.", "The carriers' medians are weighted by the heat that each mode carries, and that of the free path needn't be the product of the other two. These medians follow whichever modes still carry the heat, so more scattering can raise them.", "The carriers' speed along a direction is only its part that way, and the figures that name no direction are of the mean.", "Branches are counted from the lowest at each wavevector.", "The phonons' mesh has 1,386 wavevectors, and a listed mode's share of the heat is that of all its equivalent wavevectors together. The modes nearest Γ also stand for the longer waves that the mesh misses, so their shares, and those of the lowest frequencies, depend on the mesh. The four-phonon rates are sampled at random, so the lifetime and share of a mode that is scattered mostly that way can be far off.", "Tunnelling between branches is in the conductivity, and is left out of the shares of the heat and of the medians.", "Wavevectors q are in the reciprocal axes of the conventional cell.", "The values leave out spin–orbit coupling.", "The remaining notes are on the crystal's structure and ground state.", "In our tests on compounds of Rh, Ir, Pd, Pt or Au with oxygen or a halogen, the gap in r²SCAN was typically 30 to 50% narrower than HSE06's, which may itself be too wide."], "values": {"conductivity_W_per_m_K": 2.8, "conductivity_by_axis_W_per_m_K": {"a": 3.2, "b": 4.1, "c": 1.1}, "isotopically_pure_conductivity_W_per_m_K": 2.8, "conductivity_in_100_nm_grains_W_per_m_K": 2.3, "conductivity_by_axis_within_one_100_nm_grain_W_per_m_K": {"a": 2.7, "b": 3.4, "c": 0.69}, "frequency_below_which_heat_is_carried_in_100_nm_grains_cm-1": {"50%": 78, "90%": 341}, "percent_of_heat_by_the_lowest_three_branches_in_100_nm_grains": 29, "lattice_thermal_diffusivity_mm2_per_s": 1.5, "isochoric_heat_capacity_MJ_per_m3_K": 1.84, "heat_carriers": {"median_free_path_nm": 7.8, "median_speed_km_per_s": 1.7, "median_lifetime_ps": 6.0, "percent_of_heat_capacity_that_carries_half_the_heat": 5.3}, "heat_carriers_along_the_best_direction": {"median_speed_km_per_s": 1.5, "median_lifetime_ps": 5.4, "percent_of_heat_capacity_that_carries_half_the_heat": 3.9}, "heat_carriers_along_the_worst_direction": {"median_speed_km_per_s": 1.5, "median_lifetime_ps": 29, "percent_of_heat_capacity_that_carries_half_the_heat": 0.1}, "frequency_below_which_heat_is_carried_cm-1": {"50%": 62, "90%": 333}, "percent_of_heat_by_frequency_cm-1": {"0 to 50": 43, "50 to 100": 26, "100 to 150": 7, "150 to 200": 3, "200 to 250": 0, "250 to 300": 4, "300 to 350": 10, "350 to 400": 4, "over 400": 4}, "percent_of_heat_by_branch": {"1": 15, "2": 14, "3": 11, "4": 6, "5": 4, "6": 6, "7 to 24": 42}, "modes_that_carry_the_most_heat": [{"branch": 1, "at": "q = (1/11, 0, 0)", "equivalent_wavevectors": 2, "frequency_cm-1": 10, "speed_km_per_s": 1.9, "lifetime_ps": 290, "percent_of_heat": 2.4}, {"branch": 3, "at": "q = (0, 0, 1/7)", "equivalent_wavevectors": 2, "frequency_cm-1": 17, "speed_km_per_s": 3.3, "lifetime_ps": 90, "percent_of_heat": 2.1}, {"branch": 2, "at": "q = (0, 1/9, 0)", "equivalent_wavevectors": 2, "frequency_cm-1": 13, "speed_km_per_s": 1.9, "lifetime_ps": 170, "percent_of_heat": 1.9}, {"branch": 2, "at": "q = (1/11, 0, 1/7)", "equivalent_wavevectors": 4, "frequency_cm-1": 13, "speed_km_per_s": 1.7, "lifetime_ps": 140, "percent_of_heat": 1.7}, {"branch": 1, "at": "q = (0, 0, 1/7)", "equivalent_wavevectors": 2, "frequency_cm-1": 8, "speed_km_per_s": 1.6, "lifetime_ps": 230, "percent_of_heat": 1.4}, {"branch": 2, "at": "q = (0, 1/9, 1/7)", "equivalent_wavevectors": 4, "frequency_cm-1": 17, "speed_km_per_s": 1.9, "lifetime_ps": 64, "percent_of_heat": 1.1}, {"branch": 1, "at": "q = (0, 1/9, 0)", "equivalent_wavevectors": 2, "frequency_cm-1": 9, "speed_km_per_s": 1.5, "lifetime_ps": 160, "percent_of_heat": 1.1}, {"branch": 1, "at": "q = (1/11, 1/9, 0)", "equivalent_wavevectors": 4, "frequency_cm-1": 15, "speed_km_per_s": 2.1, "lifetime_ps": 53, "percent_of_heat": 1.1}], "heat_capacity_weighted_anharmonic_linewidth_percent_of_frequency": 3.0, "cubic_forces_at_classical_thermal_displacements_percent_of_harmonic": 19, "four_phonon_percent_of_heat_carrying_phonons_scattering": 19, "tunnelling_percent_of_conductivity": 4}, "structure": {"cell": {"a": 5.89, "b": 5.915, "c": 9.538}, "sites": [["La", "4g", 0, 0.25, 0.3747], ["Au", "4e", 0.25, 0.25, 0], ["O", "4b", 0.25, 0, 0.5], ["Se", "4g", 0, 0.25, 0.7895]], "relaxed_in": "r²SCAN", "starting_structure": "a calculated one from the Open Quantum Materials Database"}, "ground_state": {"method": "r²SCAN", "program": "dft", "energy_above_hull_meV_per_atom": 0, "magnetic_order": "none"}, "notes_on_the_results": {"notes": ["The conductivity would be 47% higher without four-phonon scattering, and 3% lower in the relaxation-time approximation. The rise without four-phonon scattering is more than those collisions' share suggests, partly since it rests on modes with little other scattering, which are sampled coarsely.", "Our own correction for the longest sound waves, which phono3py's mesh samples poorly, gives 8% of the conductivity.", "The grains' walls are taken to scatter every phonon. The conductivity in grains includes 0.12 W/(m K) of tunnelling, which was calculated again with the walls' scattering added to the modes' widths. The values by axis within one grain include tunnelling.", "Tunnelling isn't calculated again for the mean values without four-phonon scattering and with one isotope of each element, but is held at 0.12 W/(m K).", "By the fitted force constants, the lowest optical mode at Γ is 39 cm⁻¹, moving the atoms mostly along b, with 51% of its kinetic energy on Au and 41% on La; and the lowest mode of the waves that double the cell, at q = (0, 0, 1/2), is 26 cm⁻¹, moving the atoms mostly along b, with 93% of its kinetic energy on Au. Under 40 cm⁻¹ the fit can be off by tens of cm⁻¹, and can hide a weak instability. A mode can be low because its atoms are heavy, so these shares needn't show which atom is held most loosely.", "A separate calculation of its harmonic spectrum, by frozen waves, found no imaginary mode at its own wavevectors."]}, "run_times": {"this_property": ["Drawing of randomly displaced supercells: 2 s on 4 vCPUs (Intel Xeon).", "r²SCAN single point, 132 runs: from 20 s (24 atoms, 12 k-points) to 53 s (40 atoms, 8 k-points) on 4 vCPUs (AMD EPYC), summing to 78 min.", "r²SCAN single point, 12 runs: from 17 s (40 atoms, 12 k-points) to 35 s (40 atoms, 3×3×3 k-mesh) on 16 vCPUs, summing to 4.5 min.", "r²SCAN DFPT permittivity and Born charges with their ground state (8 atoms, 128 k-points, 432-point k-mesh for the density and further k-points of its own for the field's response): 76 s on 16 vCPUs (AMD EPYC).", "phono3py and FourPhonon, phonon Boltzmann transport with three-phonon scattering and randomly sampled four-phonon processes, after a fit of force constants to given forces (8 atoms, 1,386 three-phonon q-points): 3.0 min on 16 vCPUs (Intel Xeon).", "Together these used 7.5 vCPU-hours."]}}